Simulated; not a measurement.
{"formula": "Na2HgF6", "space_group": "Pnnm", "property": "relaxed structure and formation energy", "method": {"name": "r²SCAN", "program": "our DFT code", "known_error": "On oxides and halides in our tests, it missed measured formation enthalpies by 0.07 eV per atom and volumes by 1% on average. Its competing phases and elements may have used any of our builds. Put on one zero, their energies agreed within 0.13 meV per atom in nine of ten, but about one magnetic run in fifty ended in another state."}, "notes": ["A learned potential took the relaxation's first steps, and DFT finished it. No distortion of lower symmetry was looked for, except any that an order of spins or orbitals brings, so the crystal may be unstable against one.", "The values with spin–orbit coupling rest on a further run, with no atom moved and the spins started along c. All the others leave it out. In our tests on six compounds, our DFT code and VASP differed by 0.01 eV per atom on average in the coupling's effect on the formation energy.", "The hull is built from a list of measured and predicted phases of these elements, in the same method. Most of those were relaxed by a learned potential and then loosely by DFT, which in a few left the potential's cell as it was.", "A label such as F1 counts that element's sites, in the structure's order.", "The formation energy is relative to bcc Na, solid Hg and F₂ molecules.", "Our list of phases has no other structure of this formula, so none was compared.", "The gap of a halide in r²SCAN is typically 25 to 35% too narrow, by our tests.", "r²SCAN can choose the wrong magnetic order, or give one to a crystal that really has none."], "structure": {"cell": {"a": 5.166, "b": 5.854, "c": 9.423}, "sites": [["Na", "4e", 0, 0, 0.1886], ["Hg", "2c", 0, 0.5, 0], ["F", "4g", 0.2005, 0.1925, 0], ["F", "8h", 0.2161, 0.6568, 0.1585]], "relaxed_in": "r²SCAN", "before_relaxation": {"source": "a calculated one from the Alexandria database", "space_group": "Pnnm", "cell": {"a": 5.346, "b": 5.968, "c": 9.583}, "sites": [["Na", "4e", 0, 0, 0.1914], ["Hg", "2c", 0, 0.5, 0], ["F", "4g", 0.1972, 0.1929, 0], ["F", "8h", 0.2144, 0.658, 0.1597]]}}, "values": {"formation_energy_eV_per_atom": -1.912, "energy_above_hull_meV_per_atom": 20, "cohesive_energy_eV_per_atom": 2.79, "band_gap_eV": 1.25, "gap_is_direct": false, "least_direct_gap_eV": 2.01, "density_g_per_cm3": 4.2, "volume_Å3_per_atom": 15.83, "magnetic_order": "ferromagnetic", "kind_of_order_is_decided_in_this_method": true, "net_moment_μB_per_formula_unit": 2.0, "formation_energy_with_spin_orbit_eV_per_atom": -1.925, "band_gap_with_spin_orbit_eV": 1.2, "dimensions_of_bonding": 3, "is_polar": false, "nearest_neighbours_Å": {"Hg–F": 2.08, "Na–F": 2.25}, "neighbours": {"Na": "6 F (2 at 2.25, 2 at 2.32 and 2 at 2.35 Å) [NaF₆ octahedron, angles 73 to 100°]", "Hg": "6 F at 2.08 Å [HgF₆ octahedron, angles 83 to 97°]", "F1": "1 Hg at 2.08 Å and 2 Na at 2.35 Å", "F2": "1 Hg at 2.08 Å and 2 Na at 2.25 and 2.32 Å"}, "shortest_distances_of_other_pairs_Å": {"Na–Hg": 3.42, "Na–Na": 3.55}, "lowest_mixture_of_other_formulas": [{"formula": "NaHgF4", "space_group": "I4/mcm", "share_of_atoms": 0.667, "formation_energy_eV_per_atom": -1.907, "structure_is_by_analogy": true}, {"formula": "NaF", "space_group": "Fm-3m", "share_of_atoms": 0.222, "formation_energy_eV_per_atom": -2.951, "structure_is_from": "the Materials Project"}, {"formula": "F2", "space_group": "C2/c", "share_of_atoms": 0.111, "formation_energy_eV_per_atom": -0.048, "structure_is_from": "the Materials Project"}], "energy_above_that_mixture_meV_per_atom": 20}, "notes_on_the_results": {"notes": ["Through its 6 F, Na shares edges with 1 Na and 2 Hg, and corners with 4 Na (Na–F–Na 126°) and 2 Hg. Through its 6 F, Hg shares edges with 4 Na, and corners with 4 Na.", "The relaxed crystal is itself among the listed phases, one from Alexandria.", "The band gap runs from the top of the valence bands at the zone-boundary point k = (0.5, 0, 0.5) in the majority spin to the bottom of the conduction bands at the zone-boundary point k = (0.5, 0, 0.5) in the other. The least direct gap within one spin lies at the zone-boundary point k = (0, 0.5, 0.5). Here k is in the reciprocal axes of the conventional cell."]}, "run_times": {"relaxation_and_ground_state": ["The learned potential PET-MAD, first guess at the structure, which DFT may not use (18 atoms): 41 s on 4 vCPUs (AMD EPYC).", "Our DFT code, r²SCAN single point, 11 runs: from 5 s (18 atoms, 24 k-points, spin-polarised, light settings) to 60 s (36 atoms, 72 k-points, spin-polarised) on 4 vCPUs, summing to 3.8 min.", "Our DFT code, r²SCAN single point, 2 runs (spin-polarised): 6 s (36 atoms, 16 k-points, light settings) and 9 s (18 atoms, 144 k-points) on 16 vCPUs (AMD EPYC).", "Our DFT code, r²SCAN relaxation (18 atoms, 72 k-points, spin-polarised, 7 steps): 11 s on 16 vCPUs (AMD EPYC).", "Our DFT code, r²SCAN single point with band energies, 3 runs (18 atoms, spin-polarised): from 12 s (24 k-points, bands at 19 k-points) to 54 s (144 k-points, bands at 74 k-points) on 4 vCPUs, summing to 97 s.", "Our DFT code, r²SCAN+SOC single point with band energies (18 atoms, 24 k-points, bands at 19 k-points): 4.2 min on 4 vCPUs (Intel Xeon Platinum 8259CL).", "Together these used 48 vCPU-minutes."]}}